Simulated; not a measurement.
{"material": "amorphous Hf₅₄Al₂₃Si₂₃ oxynitride with 50% N", "nominal_atomic_percent": {"Al": 9.17, "Hf": 21.53, "N": 30.06, "O": 30.06, "Si": 9.17}, "how_its_cells_were_made": "The learned potential PET-MAD-S 1.6 cooled 6 melts of about 98 atoms (starting temperature 4200 to 4500 K) at 92 to 98 K/ps, with its pressure corrected to DFT's, to 45% of their starting temperature, and then to 300 K in a few ps. VASP, in r²SCAN+rVV10 without spin, then relaxed each glass's atoms and volume at 0 K. Springs kept the hot anions from pairing. So fast a quench leaves more disorder than a real glass has, and the composition may really crystallise or unmix.", "cell": "Number 5 of 6. One cell's values scatter about the glass's.", "atoms_in_the_cell": {"Al": 9, "Hf": 20, "N": 29, "O": 28, "Si": 9}, "structure": {"method": "A learned potential's quench, last relaxed in r²SCAN+rVV10 by our DFT code.", "cubic_cell_side_angstrom": 10.648, "positions_angstrom": {"Al": [[5.11, 4.47, 10.42], [0.83, 6.42, 0.94], [7.2, 3.87, 6.54], [8.78, 9.96, 1.11], [1.28, 1.85, 9.06], [10.6, 3.77, 6.56], [6.25, 8.15, 9.28], [10.59, 10.14, 3.73], [0.37, 6.42, 8.27]], "Hf": [[1.92, 1.84, 4.9], [8.51, 8.64, 6.49], [9.99, 2.03, 1.33], [1.52, 9.67, 7.45], [2.62, 5.02, 5.58], [0.25, 4.9, 3.48], [8.63, 4.94, 0.33], [3.51, 5.7, 1.99], [6.59, 10.2, 4.26], [7.69, 2.49, 9.45], [9.34, 1.25, 6.31], [3.12, 7.82, 9.44], [4.4, 2.8, 7.63], [6.41, 7.24, 1.52], [4.72, 2.86, 4.06], [2.95, 2.0, 1.1], [7.84, 4.29, 3.48], [5.43, 7.2, 5.11], [6.69, 0.27, 7.65], [8.86, 7.45, 3.34]], "N": [[2.48, 0.04, 5.94], [7.56, 6.85, 9.91], [8.66, 0.95, 8.47], [6.49, 2.61, 7.72], [5.6, 0.57, 9.75], [7.18, 8.98, 8.0], [1.64, 7.72, 8.11], [10.13, 9.78, 7.2], [4.96, 9.1, 5.29], [9.5, 3.66, 2.4], [7.76, 5.81, 2.08], [4.83, 7.29, 8.63], [6.7, 5.72, 7.13], [8.11, 1.17, 0.75], [2.86, 2.05, 3.12], [3.49, 3.07, 5.83], [4.66, 0.51, 7.33], [5.13, 0.96, 4.68], [8.89, 3.25, 6.09], [0.1, 7.16, 2.47], [4.15, 6.09, 6.28], [3.12, 1.89, 9.12], [0.92, 3.71, 4.95], [4.53, 4.55, 8.69], [7.75, 10.63, 5.91], [7.78, 8.73, 2.09], [9.34, 9.23, 10.1], [10.25, 6.33, 10.23], [9.25, 7.07, 7.93]], "O": [[5.91, 0.26, 1.95], [0.49, 2.29, 7.48], [5.32, 6.86, 3.13], [6.39, 2.86, 2.53], [2.85, 7.41, 2.69], [7.38, 7.8, 4.92], [8.44, 4.55, 8.78], [2.41, 6.71, 0.26], [9.15, 5.6, 4.34], [5.01, 6.01, 0.63], [3.65, 0.13, 0.83], [0.66, 0.19, 9.12], [0.88, 5.08, 7.28], [5.5, 8.81, 0.22], [1.1, 2.13, 0.27], [3.99, 3.69, 0.93], [0.0, 0.95, 4.73], [6.79, 3.93, 0.02], [9.46, 3.16, 10.39], [3.63, 4.76, 3.76], [7.86, 0.95, 3.42], [1.4, 9.22, 3.82], [10.18, 0.02, 2.06], [6.36, 4.01, 4.91], [1.41, 6.46, 4.6], [9.54, 8.95, 4.5], [1.49, 4.97, 1.84], [3.09, 9.79, 9.0]], "Si": [[5.2, 10.43, 0.54], [9.74, 10.32, 8.81], [5.01, 5.87, 7.73], [4.19, 10.57, 5.75], [9.16, 7.6, 9.68], [7.89, 6.0, 8.29], [4.05, 0.48, 8.92], [1.46, 7.68, 3.44], [7.09, 1.43, 2.09]]}}, "density": {"method": "The volume that VASP's r²SCAN+rVV10 gave after the learned potential's quench.", "known_error": "It was 4% from the measured density (root mean square) in 45 oxide glasses and dense films.", "g_per_cm3": 6.77}, "thermal_conductivity": {"method": "Calculated by the harmonic theory of Allen and Feldman, in r²SCAN+rVV10 without spin, by our plane-wave PAW DFT code. That relaxed the cell's atoms again at its volume, to 0.003 eV/Å, and found its force constants by perturbation theory, at 500 eV and Γ. They were interpolated to 4×4×4 wavevectors, with the long-ranged forces of the Born charges. A mode's diffusivity sums its couplings to the others by the heat flux, and we gave that sum's delta function a Gaussian's standard deviation of 1.5 meV, which is four spacings of the lower half of the modes. The modes have Bose–Einstein statistics, and the structure is frozen at every temperature. Anharmonicity, the long free paths of sound waves, any electrons' heat and a film's interfaces are left out.", "known_error": "It usually reads low, and it failed its check on films. For about 55 bulk oxide glasses at room temperature, it gave a median 0.8 of the measured value, and 0.65 to 1.1 for eight in ten. About a quarter of those were measured as diffusivities, which we multiplied by our own heat capacities. For 19 oxide and nitride films the median was 0.8 too, but that range was 0.5 to 1.6, and it predicted the changes between one laboratory's films no better than assuming none. In–Zn and In–Ga–Zn oxides read 0.45 to 0.75, and no oxide of Hf or Zr could be checked. Other temperatures are nearly unchecked, and the cold values can be much lower still, as Si₃N₄'s was at 100 K.", "at_300_k_w_per_m_k": 0.644, "along_x_y_and_z_at_300_k_w_per_m_k": [0.667, 0.635, 0.629], "by_temperature_w_per_m_k": {"100 K": 0.295, "150 K": 0.414, "200 K": 0.511, "250 K": 0.586, "300 K": 0.644, "400 K": 0.721, "500 K": 0.767, "600 K": 0.795}}, "dielectric_response": {"method": "Perturbation theory in r²SCAN+rVV10 by our DFT code, on a shifted 2×2×2 mesh, with the ions' part from the harmonic modes at Γ. One soft mode can dominate that part in a cell.", "known_error": "These weren't themselves checked against measurements. In 356 oxide cells both constants were a median 2% above those of a method in VASP, whose static constant erred by about 25% against measured oxides. That one was 1.6 to 1.8 times too high for five of nine films with much La or Zr, and only 0.4 to 0.6 of the four highest measured constants, those of Nb₂O₅, SrTa₂O₆, LaLuO₃ and a bismuth borate.", "electronic_dielectric_constant": 4.58, "static_dielectric_constant": 15.3, "mean_born_charges_e": {"Al": 2.9, "Hf": 4.6, "N": -2.83, "O": -2.31, "Si": 3.18}}, "run_times": ["r²SCAN+rVV10 relaxation, perturbation theory with a field and Allen–Feldman sums in our DFT code (95 atoms): 550 s on 16 vCPUs (AMD EPYC)."]}